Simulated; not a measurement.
{"formula": "RbCrCl3", "space_group": "C2/c", "property": "infrared spectrum", "method": {"name": "r²SCAN+U+rVV10 (U = 1 eV on Cr), from the harmonic vibrations at Γ and the Born charges, with those charges from Berry phases, and with the electronic permittivity in HSE06", "program": "dft", "known_error": "In our tests of r²SCAN on 200 measured infrared and Raman lines of 41 crystals, half of the frequencies were within 1.6% and nine in ten within 7%, soft ones worst, but no intensity was compared with a measurement; none of those tests was on a magnet."}, "notes": ["In our tests HSE06's electronic permittivity was 5% below the measured one in MnO, and 7 to 25% below PBEsol+U's in four oxides.", "By symmetry, the optical modes are 13Ag + 14Bg, seen in Raman spectra alone; and 15Au + 15Bu, seen in infrared spectra alone.", "Only a few kinds of bond are examined in naming a mode's motion, so it may also stretch others.", "The lines are at their harmonic, transverse frequencies. Stability away from Γ wasn't calculated. Intensities are areas, averaged over directions and for a mole of the formula as it's written. A relative one has the largest as 100, and is null where symmetry forbids the line. Brackets give the direction of the field that is absorbed. Only the main shares of the kinetic energy are given.", "The remaining notes are on the crystal's structure and ground state.", "In our tests on five chlorides and bromides, the gap in r²SCAN with a U was up to 1.5 eV too narrow.", "r²SCAN+U+rVV10 can choose the wrong magnetic order, or give one to a crystal that really has none."], "caution": "Some of these results are doubtful; see the notes after them.", "values": {"infrared_active_lines": 30, "strongest_line_cm-1": 312, "its_intensity_km_per_mol": 110, "total_intensity_km_per_mol": 532, "highest_polar_longitudinal_frequency_cm-1": 341, "lines": [{"frequency_cm-1": 33, "symmetry": "Bg", "relative_intensity": null, "raman_active": true, "kinetic_energy": "Rb 73%, Cl 19%"}, {"frequency_cm-1": 35, "symmetry": "Au (∥ b)", "relative_intensity": 0, "raman_active": false, "kinetic_energy": "Rb 71%, Cl 22%"}, {"frequency_cm-1": 35, "symmetry": "Ag", "relative_intensity": null, "raman_active": true, "kinetic_energy": "Cl 42%, Rb 42%, Cr 15%"}, {"frequency_cm-1": 43, "symmetry": "Bu (⊥ b)", "relative_intensity": 5, "raman_active": false, "kinetic_energy": "Rb 51%, Cl 35%"}, {"frequency_cm-1": 45, "symmetry": "Ag", "relative_intensity": null, "raman_active": true, "kinetic_energy": "Rb 96%"}, {"frequency_cm-1": 50, "symmetry": "Bu (⊥ b)", "relative_intensity": 13, "raman_active": false, "kinetic_energy": "Rb 51%, Cl 31%, Cr 18%"}, {"frequency_cm-1": 53, "symmetry": "Bg", "relative_intensity": null, "raman_active": true, "kinetic_energy": "Cl 98%"}, {"frequency_cm-1": 60, "symmetry": "Au (∥ b)", "relative_intensity": 2, "raman_active": false, "kinetic_energy": "Rb 67%, Cl 24%"}, {"frequency_cm-1": 60, "symmetry": "Bg", "relative_intensity": null, "raman_active": true, "kinetic_energy": "Rb 93%"}, {"frequency_cm-1": 65, "symmetry": "Bu (⊥ b)", "relative_intensity": 0, "raman_active": false, "kinetic_energy": "Rb 51%, Cl 39%"}, {"frequency_cm-1": 69, "symmetry": "Bg", "relative_intensity": null, "raman_active": true, "kinetic_energy": "Rb 86%"}, {"frequency_cm-1": 70, "symmetry": "Ag", "relative_intensity": null, "raman_active": true, "kinetic_energy": "Rb 68%, Cl 24%"}, {"frequency_cm-1": 72, "symmetry": "Ag", "relative_intensity": null, "raman_active": true, "kinetic_energy": "Rb 70%, Cl 27%"}, {"frequency_cm-1": 73, "symmetry": "Au (∥ b)", "relative_intensity": 25, "raman_active": false, "kinetic_energy": "Rb 57%, Cl 31%"}, {"frequency_cm-1": 75, "symmetry": "Bg", "relative_intensity": null, "raman_active": true, "kinetic_energy": "Cl 46%, Rb 31%, Cr 23%"}, {"frequency_cm-1": 77, "symmetry": "Au (∥ b)", "relative_intensity": 0, "raman_active": false, "kinetic_energy": "Rb 45%, Cl 41%"}, {"frequency_cm-1": 82, "symmetry": "Bu (⊥ b)", "relative_intensity": 0, "raman_active": false, "kinetic_energy": "Cl 81%"}, {"frequency_cm-1": 84, "symmetry": "Au (∥ b)", "relative_intensity": 3, "raman_active": false, "kinetic_energy": "Cl 62%, Rb 20%, Cr 19%"}, {"frequency_cm-1": 86, "symmetry": "Ag", "relative_intensity": null, "raman_active": true, "kinetic_energy": "Cl 80%, Rb 17%"}, {"frequency_cm-1": 86, "symmetry": "Bu (⊥ b)", "relative_intensity": 24, "raman_active": false, "kinetic_energy": "Rb 63%, Cl 22%, Cr 15%"}, {"frequency_cm-1": 99, "symmetry": "Bg", "relative_intensity": null, "raman_active": true, "kinetic_energy": "Cl 79%, Cr 15%"}, {"frequency_cm-1": 113, "symmetry": "Au (∥ b)", "relative_intensity": 0, "raman_active": false, "kinetic_energy": "Cl 61%, Cr 37%"}, {"frequency_cm-1": 114, "symmetry": "Ag", "relative_intensity": null, "raman_active": true, "kinetic_energy": "Cl 96%"}, {"frequency_cm-1": 116, "symmetry": "Bu (⊥ b)", "relative_intensity": 17, "raman_active": false, "kinetic_energy": "Cr 64%, Cl 36%"}, {"frequency_cm-1": 120, "symmetry": "Bg", "relative_intensity": null, "raman_active": true, "kinetic_energy": "Cl 83%"}, {"frequency_cm-1": 124, "symmetry": "Au (∥ b)", "relative_intensity": 3, "raman_active": false, "kinetic_energy": "Cr 52%, Cl 48%", "motion": "stretches Cr–Cl"}, {"frequency_cm-1": 124, "symmetry": "Bg", "relative_intensity": null, "raman_active": true, "kinetic_energy": "Cl 76%, Cr 21%"}, {"frequency_cm-1": 125, "symmetry": "Bu (⊥ b)", "relative_intensity": 27, "raman_active": false, "kinetic_energy": "Cr 64%, Cl 36%", "motion": "stretches Cr–Cl"}, {"frequency_cm-1": 130, "symmetry": "Ag", "relative_intensity": null, "raman_active": true, "kinetic_energy": "Cl 97%"}, {"frequency_cm-1": 140, "symmetry": "Au (∥ b)", "relative_intensity": 5, "raman_active": false, "kinetic_energy": "Cl 74%, Cr 25%"}, {"frequency_cm-1": 143, "symmetry": "Ag", "relative_intensity": null, "raman_active": true, "kinetic_energy": "Cl 96%"}, {"frequency_cm-1": 145, "symmetry": "Bu (⊥ b)", "relative_intensity": 5, "raman_active": false, "kinetic_energy": "Cl 83%, Cr 15%"}, {"frequency_cm-1": 146, "symmetry": "Bg", "relative_intensity": null, "raman_active": true, "kinetic_energy": "Cl 52%, Cr 48%", "motion": "stretches Cr–Cl"}, {"frequency_cm-1": 154, "symmetry": "Au (∥ b)", "relative_intensity": 5, "raman_active": false, "kinetic_energy": "Cl 87%"}, {"frequency_cm-1": 155, "symmetry": "Bu (⊥ b)", "relative_intensity": 39, "raman_active": false, "kinetic_energy": "Cl 58%, Cr 42%"}, {"frequency_cm-1": 162, "symmetry": "Bu (⊥ b)", "relative_intensity": 7, "raman_active": false, "kinetic_energy": "Cl 92%"}, {"frequency_cm-1": 163, "symmetry": "Bg", "relative_intensity": null, "raman_active": true, "kinetic_energy": "Cl 95%"}, {"frequency_cm-1": 166, "symmetry": "Ag", "relative_intensity": null, "raman_active": true, "kinetic_energy": "Cl 90%"}, {"frequency_cm-1": 170, "symmetry": "Au (∥ b)", "relative_intensity": 12, "raman_active": false, "kinetic_energy": "Cl 90%", "motion": "stretches Cr–Cl"}, {"frequency_cm-1": 179, "symmetry": "Au (∥ b)", "relative_intensity": 0, "raman_active": false, "kinetic_energy": "Cl 87%"}, {"frequency_cm-1": 184, "symmetry": "Bu (⊥ b)", "relative_intensity": 6, "raman_active": false, "kinetic_energy": "Cl 71%, Cr 28%"}, {"frequency_cm-1": 193, "symmetry": "Bu (⊥ b)", "relative_intensity": 12, "raman_active": false, "kinetic_energy": "Cl 92%", "motion": "stretches Cr–Cl"}, {"frequency_cm-1": 198, "symmetry": "Bg", "relative_intensity": null, "raman_active": true, "kinetic_energy": "Cl 96%", "motion": "stretches Cr–Cl"}, {"frequency_cm-1": 209, "symmetry": "Ag", "relative_intensity": null, "raman_active": true, "kinetic_energy": "Cl 100%", "motion": "stretches Cr–Cl"}, {"frequency_cm-1": 213, "symmetry": "Bg", "relative_intensity": null, "raman_active": true, "kinetic_energy": "Cl 93%", "motion": "stretches Cr–Cl"}, {"frequency_cm-1": 238, "symmetry": "Ag", "relative_intensity": null, "raman_active": true, "kinetic_energy": "Cl 100%", "motion": "stretches Cr–Cl"}, {"frequency_cm-1": 254, "symmetry": "Au (∥ b)", "relative_intensity": 0, "raman_active": false, "kinetic_energy": "Cl 88%", "motion": "stretches Cr–Cl"}, {"frequency_cm-1": 258, "symmetry": "Bg", "relative_intensity": null, "raman_active": true, "kinetic_energy": "Cl 96%", "motion": "stretches Cr–Cl"}, {"frequency_cm-1": 271, "symmetry": "Bu (⊥ b)", "relative_intensity": 95, "raman_active": false, "kinetic_energy": "Cr 56%, Cl 44%", "motion": "stretches Cr–Cl"}, {"frequency_cm-1": 274, "symmetry": "Ag", "relative_intensity": null, "raman_active": true, "kinetic_energy": "Cl 99%", "motion": "stretches Cr–Cl"}, {"frequency_cm-1": 287, "symmetry": "Au (∥ b)", "relative_intensity": 5, "raman_active": false, "kinetic_energy": "Cl 54%, Cr 46%", "motion": "stretches Cr–Cl"}, {"frequency_cm-1": 302, "symmetry": "Ag", "relative_intensity": null, "raman_active": true, "kinetic_energy": "Cr 54%, Cl 46%", "motion": "stretches Cr–Cl"}, {"frequency_cm-1": 312, "symmetry": "Bu (⊥ b)", "relative_intensity": 100, "raman_active": false, "kinetic_energy": "Cr 57%, Cl 43%", "motion": "stretches Cr–Cl"}, {"frequency_cm-1": 312, "symmetry": "Au (∥ b)", "relative_intensity": 67, "raman_active": false, "kinetic_energy": "Cr 56%, Cl 44%", "motion": "stretches Cr–Cl"}, {"frequency_cm-1": 321, "symmetry": "Bg", "relative_intensity": null, "raman_active": true, "kinetic_energy": "Cr 54%, Cl 46%", "motion": "stretches Cr–Cl"}, {"frequency_cm-1": 326, "symmetry": "Au (∥ b)", "relative_intensity": 0, "raman_active": false, "kinetic_energy": "Cr 56%, Cl 44%", "motion": "stretches Cr–Cl"}, {"frequency_cm-1": 328, "symmetry": "Bu (⊥ b)", "relative_intensity": 4, "raman_active": false, "kinetic_energy": "Cr 53%, Cl 47%", "motion": "stretches Cr–Cl"}]}, "structure": {"cell": {"a": 12.089, "b": 6.941, "c": 12.392, "beta": 93.18}, "sites": [["Rb", "8f", 0.166, 0.4816, 0.3712], ["Cr", "4a", 0, 0, 0], ["Cr", "4e", 0, 0.9653, 0.25], ["Cl", "8f", 0.0789, 0.2137, 0.1399], ["Cl", "8f", 0.0842, 0.2738, 0.6428], ["Cl", "8f", 0.1674, 0.0145, 0.9073]], "relaxed_in": "r²SCAN+U+rVV10 (U = 1 eV on Cr)", "starting_structure": "a calculated one from the Materials Project"}, "ground_state": {"method": "r²SCAN+U+rVV10", "program": "dft", "energy_above_hull_meV_per_atom": 0, "magnetic_order": "ferrimagnetic"}, "notes_on_the_results": {"notes": ["The second strongest line, at 271 cm⁻¹, is 95% as strong as the strongest, so a small error could make them change places.", "The Born charges, as means over directions and each element's atoms, are 1.30 for Rb, 1.79 for Cr and −1.03 for Cl. A line's dipole needn't follow from the mean Born charges, since their principal values run from 1.32 to 2.40 for Cr and from −1.35 to −0.56 for Cl.", "The remaining notes are on the crystal's structure and ground state.", "Its opposed Cr moments are equal, as in an antiferromagnet, and it counts as ferrimagnetic only because no symmetry relates their sites."]}, "run_times": {"this_property": ["r²SCAN+U+rVV10 finite-difference Γ-point phonons with their ground state (20 atoms, 36 k-points, spin-polarised): 9.3 min on 16 vCPUs (AMD EPYC).", "r²SCAN+U+rVV10 single point with Berry-phase polarisation, 31 runs (20 atoms, 75 k-points, spin-polarised): 21 s to 1.7 min each on 16 vCPUs, summing to 35 min.", "HSE06 single point (20 atoms, 9 k-points, spin-polarised): 3.3 min on 16 vCPUs (Intel Xeon).", "HSE06 DFPT permittivity and Born charges with their ground state (20 atoms, 9 k-points, further k-points of its own for the field's response, spin-polarised): 6.6 min on 32 vCPUs (Intel Xeon).", "Together these used 16 vCPU-hours."]}}